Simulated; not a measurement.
{"property": "hyperfine couplings of a paramagnetic defect, as ESR and ENDOR would see them", "host": "monoclinic HfO₂", "formula": "HfO2", "defect": "Y on a site of Hf", "symbol": "Y_Hf", "charge": 0, "spin_S": "1/2", "method": "Every coupling is calculated by DFT, and not measured, in the plane-wave PAW program VASP 6.6.1 (a patched build), with the tensors as in Szász, Hornos, Marsman and Gali (Phys. Rev. B 88, 075202). Each is under its method's name: the screened hybrid HSE06; DD-PBE0, an unscreened hybrid with a share of 1/ε∞ = 0.22 of exact exchange (with ε∞ from r²SCAN in our DFT code); the meta-GGA r²SCAN; or the GGA PBEsol. With less exact exchange a trapped carrier tends to spread further. The cell has 144 sites, on r²SCAN's lattice from our DFT code, with the Γ point alone, a cutoff of 400 eV and the PAW files Hf_sv, O and Y_sv. The starting structure and the spin came from an earlier search over sites, shapes and spins, in r²SCAN and HSE06 in our DFT code. HSE06 relaxed it at that spin, aiming at forces under 0.05 eV/Å. Each method was then made self-consistent at that one structure and spin, from HSE06's orbitals. The contact term includes VASP's perturbative term for the core's polarisation at O, which VASP finds with a GGA's potential in every method. It leaves out the frozen core's polarisation at Hf and Y. No quadrupole coupling is given for Hf, as the field gradient there depends too much on the PAW file or on spin–orbit coupling. The calculation is scalar-relativistic, with no spin–orbit coupling, and so has no g shift and no orbital term. It has no vibrations either. Nuclear spins, moments and abundances are from EasySpin's table, after Stone (IAEA INDC(NDS)-0658 and 0650).", "lab_check": "For nuclei other than transition-metal guests' own, the method passed its check against 73 measured couplings of 45 centres: HSE06's median error in a coupling's size was 7%, with 65 within 30%. DD-PBE0's was 7%, r²SCAN's 10% and PBEsol's 19%. HSE06's median error in 16 measured quadrupole couplings' sizes was 8%, and 58 of 71 centres had the point group of their source's model. Signs weren't checked, and many of the measured values were read from abstracts or from others' tables. Another 8 measured centres have no finished calculation.", "known_error": "In tests in HSE06 on a few centres, the largest coupling of the atom with the most spin changed by up to 7% in a cell twice as large (5 centres, in SiC, AlN, Si₃N₄ and HfO₂), by up to 3% with a higher cutoff and finer grids (9 centres), and by under 1% when relaxed further (10). In the first two of those tests, weaker couplings changed by up to 11% and 6%. All of those were at the Γ point. For five more centres in smaller cells of InGaZnO₄, In₂O₃ and ZnO, three of them at a mean-value point, the higher cutoff and finer grids changed none by over 4%. In narrower gaps the spin reaches further, and the errors are larger: for Se⁺ in Si, in PBEsol, 512 sites on a mesh changed the nearest Si's coupling by about 20%, and a weaker one by over a factor of two. Each PAW file was tested on a few small radicals or free ions, against all-electron X2C in PySCF in the same functional, with the coupling's operator by our own code. Each isotope below has VASP's error in a for the worst test with s-like spin, and for the worst with pure p or d spin, whose a comes from polarisation alone, where there was such a test. Those errors are percentages of the all-electron HSE06 value, and a positive one lies on the side away from zero. With p or d spin, much of r²SCAN's and PBEsol's difference from HSE06 in a is this error in the core's treatment, so b and the atoms' spins compare the functionals more fairly. The field gradients weren't tested in that way. Quadrupole couplings of B, Zn, Ga, Ge and In may be somewhat off. Searching 61 defects again, with three times the random moves, found a lower state at 7 of their 183 stable charges (4%).", "definitions": "Couplings are for H = S·A·I, with the state's whole spin S, and include the sign of the isotope's magnetic moment. The isotropic part a is the contact term. The axial part b is half of the dipolar principal value of largest size, so an axial tensor has a + 2b along its axis and a − b across it. At g = 2, 28.0 MHz splits a line by 1 mT. Vzz is the electric field gradient's principal value of largest size, and η is |Vxx − Vyy|/|Vzz|. In the methods other than HSE06, b and Vzz are from the principal values whose axes lie nearest to HSE06's. An atom's spin is the net spin, in electrons, of all the space that is nearer to it than to any other atom, so a vacancy's is shared among its neighbours. The parts by angular momentum are those within its PAW sphere, which misses much of a diffuse orbital and can take in some of a neighbour's. Places are in Å from the defect's middle. They and the axes are in the Cartesian frame of the primitive cell below. A small v is a vacancy.", "notes": ["The search met a lower state, at this charge or another, in which the host had rearranged further or another defect had formed. That state wasn't taken as a start."], "structure_in_HSE06": {"in_words": "One Y lies on a 7-fold site of Hf, with 7 O at 2.16 to 2.37 Å.", "atoms_as_element_x_y_z_spin": ["Y 0.00 0.00 0.00 0.00", "O -1.19 1.68 0.66 0.02", "O -1.85 -1.07 -0.41 0.00", "O 0.73 -1.50 1.45 0.00", "O 1.59 1.24 -1.13 0.01", "O 1.15 -1.54 -1.29 0.00", "O 1.19 1.15 1.64 0.00", "O -0.84 0.77 -2.07 0.80"]}, "spin_on_all_atoms_by_element": {"HSE06": {"Hf": -0.03, "O": 1.04, "Y": -0.01}, "DD-PBE0": {"Hf": -0.04, "O": 1.04, "Y": -0.01}, "r²SCAN": {"Hf": -0.05, "O": 1.05, "Y": -0.01}, "PBEsol": {"Hf": -0.04, "O": 1.05, "Y": 0.0}}, "isotopes": {"⁸⁹Y": {"I": "1/2", "γ/2π_MHz/T": -2.095, "natural_abundance_percent": 100.0, "tests_on_radicals": {"with pure d spin": "none", "with s-like spin": {"all_electron_a_in_HSE06_MHz": -782, "VASP's_error_percent": {"HSE06": 3, "r²SCAN": 4, "PBEsol": 3}}, "VASP's_error_in_b_in_HSE06_percent": 8}}, "¹⁷O": {"I": "5/2", "γ/2π_MHz/T": -5.774, "Q_barn": -0.0256, "natural_abundance_percent": 0.038, "tests_on_radicals": {"with s-like spin": {"all_electron_a_in_HSE06_MHz": -275, "VASP's_error_percent": {"HSE06": 3, "r²SCAN": 15, "PBEsol": 6}}, "with pure p spin": {"all_electron_a_in_HSE06_MHz": -58.8, "VASP's_error_percent": {"HSE06": 5, "r²SCAN": 69, "PBEsol": 19}}, "VASP's_error_in_b_in_HSE06_percent": 2}}, "¹⁷⁷Hf": {"I": "7/2", "γ/2π_MHz/T": 1.728, "Q_barn": 3.37, "natural_abundance_percent": 18.6, "tests_on_radicals": {"with pure d spin": "none", "with s-like spin": {"all_electron_a_in_HSE06_MHz": 511, "VASP's_error_percent": {"HSE06": 10, "r²SCAN": 10, "PBEsol": 12}}, "VASP's_error_in_b_in_HSE06_percent": -7}}}, "about_the_shells": "No symmetry was imposed on the runs. The approximate point group has those of the crystal's operations that keep the nearby atoms within 0.07 Å (0.2 Å in a flexible network, if its bonds match), and the main spins and their couplings within 15%, in HSE06 or on a mesh if one was run. Spins and tensors are averaged over it, since the supercell and its k-point often have less symmetry than the defect. Where they split like nuclei by more than that, the group found is too low. A shell is the nuclei of one element that lie about as far from the defect's middle and whose principal values match within about 5% of the largest, by symmetry or by chance. Its values are their mean, and its place, neighbours and axis are those of one of them. Only the defect's own atoms, those with the most spin and the most strongly coupled are given, and none that lies nearly as close to the defect's image in the next cell. The values are for one frozen structure, whose spin can be gathered on fewer atoms than ESR finds. A real centre that hops or tunnels between like distortions shows their average, and one on another of the host's sites may differ.", "approximate_point_group": "C1", "shells": [{"nucleus": "⁸⁹Y", "count": 1, "role": "the defect's own", "place_Å": "0.00 0.00 0.00", "from_the_nearest_atom_with_the_most_spin_Å": 2.37, "neighbours": "7 O at 2.16 to 2.37 Å", "spin_on_each_atom": {"HSE06": -0.005, "DD-PBE0": -0.005, "r²SCAN": -0.005, "PBEsol": -0.004}, "spin_in_its_sphere_in_HSE06": {"s": -0.001, "p": -0.003, "d": -0.006}, "isotropic_a_MHz": {"HSE06": 2.83, "DD-PBE0": 2.72, "r²SCAN": 2.92, "PBEsol": 2.37}, "axial_b_MHz": {"HSE06": -0.14, "DD-PBE0": -0.14, "r²SCAN": -0.07, "PBEsol": -0.03}, "principal_values_in_HSE06_MHz": [3.1, 2.83, 2.56]}, {"nucleus": "¹⁷O", "count": 1, "role": "the one with the most spin in HSE06", "place_Å": "-0.84 0.77 -2.07", "neighbours": "2 Hf at 2.14 to 2.16 Å and 1 Y at 2.37 Å", "spin_on_each_atom": {"HSE06": 0.798, "DD-PBE0": 0.776, "r²SCAN": 0.642, "PBEsol": 0.462}, "spin_in_its_sphere_in_HSE06": {"s": 0.011, "p": 0.638}, "isotropic_a_MHz": {"HSE06": -43.9, "DD-PBE0": -41.1, "r²SCAN": -75.9, "PBEsol": -16.9}, "core's_part_of_a_in_HSE06_MHz": 100, "axial_b_MHz": {"HSE06": -119, "DD-PBE0": -116, "r²SCAN": -96.8, "PBEsol": -67.4}, "principal_values_in_HSE06_MHz": [-281, 74.9, 74.4], "axis_of_b_in_HSE06": "-0.53 0.77 0.35", "quadrupole_coupling_eQVzz/h_MHz": {"HSE06": -14.3, "DD-PBE0": -13.9, "r²SCAN": -11.3, "PBEsol": -7.53}, "η_in_HSE06": 0.29}, {"nucleus": "¹⁷O", "count": 1, "place_Å": "-1.28 3.23 -2.89", "from_the_nearest_atom_with_the_most_spin_Å": 2.62, "neighbours": "3 Hf at 2.05 to 2.16 Å", "spin_on_each_atom": {"HSE06": 0.085, "DD-PBE0": 0.092, "r²SCAN": 0.109, "PBEsol": 0.107}, "spin_in_its_sphere_in_HSE06": {"s": 0.002, "p": 0.076}, "isotropic_a_MHz": {"HSE06": -14.8, "DD-PBE0": -14.5, "r²SCAN": -19.6, "PBEsol": -9.42}, "core's_part_of_a_in_HSE06_MHz": 12.3, "axial_b_MHz": {"HSE06": -14.6, "DD-PBE0": -15.6, "r²SCAN": -17.9, "PBEsol": -16.6}, "principal_values_in_HSE06_MHz": [-44.1, -0.31, -0.16], "axis_of_b_in_HSE06": "0.17 0.84 -0.52", "quadrupole_coupling_eQVzz/h_MHz": {"HSE06": -1.28, "DD-PBE0": -1.4, "r²SCAN": -1.64, "PBEsol": -1.46}, "η_in_HSE06": 0.79}, {"nucleus": "¹⁷O", "count": 1, "place_Å": "-1.25 -1.78 -2.96", "from_the_nearest_atom_with_the_most_spin_Å": 2.74, "neighbours": "3 Hf at 2.04 to 2.16 Å", "spin_on_each_atom": {"HSE06": 0.063, "DD-PBE0": 0.067, "r²SCAN": 0.085, "PBEsol": 0.089}, "spin_in_its_sphere_in_HSE06": {"s": 0.002, "p": 0.057}, "isotropic_a_MHz": {"HSE06": -11.0, "DD-PBE0": -10.5, "r²SCAN": -14.7, "PBEsol": -6.49}, "core's_part_of_a_in_HSE06_MHz": 9.2, "axial_b_MHz": {"HSE06": -10.9, "DD-PBE0": -11.6, "r²SCAN": -14.1, "PBEsol": -13.9}, "principal_values_in_HSE06_MHz": [-32.8, -0.21, 0.15], "axis_of_b_in_HSE06": "0.42 0.91 0.01", "quadrupole_coupling_eQVzz/h_MHz": {"HSE06": -1.39, "DD-PBE0": -1.42, "r²SCAN": -1.52, "PBEsol": -1.36}, "η_in_HSE06": 0.79}, {"nucleus": "¹⁷⁷Hf", "count": 2, "place_Å": "-2.61 -0.44 -2.24", "from_the_nearest_atom_with_the_most_spin_Å": 2.14, "neighbours": "7 O at 2.04 to 2.22 Å", "spin_on_each_atom": {"HSE06": -0.014, "DD-PBE0": -0.014, "r²SCAN": -0.014, "PBEsol": -0.01}, "spin_in_its_sphere_in_HSE06": {"s": -0.001, "p": -0.001, "d": -0.014}, "isotropic_a_MHz": {"HSE06": -17.6, "DD-PBE0": -17.2, "r²SCAN": -16.5, "PBEsol": -12.1}, "axial_b_MHz": {"HSE06": -0.73, "DD-PBE0": -0.69, "r²SCAN": -0.58, "PBEsol": -0.34}, "principal_values_in_HSE06_MHz": [-19.1, -17.5, -16.3], "axis_of_b_in_HSE06": "0.81 0.57 -0.09"}, {"nucleus": "¹⁷O", "count": 1, "place_Å": "-1.18 1.68 0.66", "from_the_nearest_atom_with_the_most_spin_Å": 2.9, "neighbours": "2 Hf at 1.99 to 2.10 Å and 1 Y at 2.16 Å", "spin_on_each_atom": {"HSE06": 0.025, "DD-PBE0": 0.026, "r²SCAN": 0.042, "PBEsol": 0.051}, "spin_in_its_sphere_in_HSE06": {"s": 0.001, "p": 0.023}, "isotropic_a_MHz": {"HSE06": -4.99, "DD-PBE0": -4.86, "r²SCAN": -7.5, "PBEsol": -4.11}, "core's_part_of_a_in_HSE06_MHz": 3.68, "axial_b_MHz": {"HSE06": -4.53, "DD-PBE0": -4.83, "r²SCAN": -7.02, "PBEsol": -7.84}, "principal_values_in_HSE06_MHz": [-14.1, -0.6, -0.31], "axis_of_b_in_HSE06": "-0.25 -0.07 0.97", "quadrupole_coupling_eQVzz/h_MHz": {"HSE06": -0.99, "DD-PBE0": -0.99, "r²SCAN": -1.09, "PBEsol": -1.03}, "η_in_HSE06": 0.53}, {"nucleus": "¹⁷O", "count": 1, "place_Å": "-0.27 1.58 -4.57", "from_the_nearest_atom_with_the_most_spin_Å": 2.69, "neighbours": "3 Hf at 2.04 to 2.15 Å", "spin_on_each_atom": {"HSE06": 0.017, "DD-PBE0": 0.019, "r²SCAN": 0.034, "PBEsol": 0.046}, "spin_in_its_sphere_in_HSE06": {"p": 0.017}, "isotropic_a_MHz": {"HSE06": -1.6, "DD-PBE0": -1.52, "r²SCAN": -3.85, "PBEsol": -1.66}, "core's_part_of_a_in_HSE06_MHz": 2.75, "axial_b_MHz": {"HSE06": -3.44, "DD-PBE0": -3.74, "r²SCAN": -5.91, "PBEsol": -7.33}, "principal_values_in_HSE06_MHz": [-8.48, 2.04, 1.64], "axis_of_b_in_HSE06": "0.32 0.68 -0.66", "quadrupole_coupling_eQVzz/h_MHz": {"HSE06": -0.59, "DD-PBE0": -0.56, "r²SCAN": -0.46, "PBEsol": -0.47}, "η_in_HSE06": 0.53}, {"nucleus": "¹⁷⁷Hf", "count": 1, "place_Å": "-2.02 2.63 -4.83", "from_the_nearest_atom_with_the_most_spin_Å": 3.52, "neighbours": "7 O at 2.05 to 2.25 Å", "spin_on_each_atom": {"HSE06": -0.002, "DD-PBE0": -0.002, "r²SCAN": -0.003, "PBEsol": -0.003}, "spin_in_its_sphere_in_HSE06": {"d": -0.002}, "isotropic_a_MHz": {"HSE06": -2.36, "DD-PBE0": -2.52, "r²SCAN": -3.79, "PBEsol": -3.87}, "axial_b_MHz": {"HSE06": -0.05, "DD-PBE0": -0.05, "r²SCAN": -0.04, "PBEsol": -0.05}, "principal_values_in_HSE06_MHz": [-2.46, -2.36, -2.27]}], "agreement_between_methods": {"about": "Each is against HSE06. The overlap is 1 − Σ|s − s′|/Σ(|s| + |s′|) over all atoms, and is 1 where their spins are the same. The counts and the mean are over the shells above that have a principal value of 5 MHz or more in HSE06, and the mean is of the changes' sizes, in the principal value whose axis lies nearest to that of HSE06's largest. DD-PBE0 has nearly HSE06's share of exact exchange in this host, so their agreement is little test.", "DD-PBE0": {"overlap_of_the_atoms'_spins": 0.98, "shells_with_the_same_sign_of_a": "6 of 6", "same_strongest_shell": true, "mean_change_in_the_largest_principal_value_percent": 4}, "r²SCAN": {"overlap_of_the_atoms'_spins": 0.84, "shells_with_the_same_sign_of_a": "6 of 6", "same_strongest_shell": true, "mean_change_in_the_largest_principal_value_percent": 34}, "PBEsol": {"overlap_of_the_atoms'_spins": 0.67, "shells_with_the_same_sign_of_a": "6 of 6", "same_strongest_shell": true, "mean_change_in_the_largest_principal_value_percent": 37}}, "host_crystal": {"space_group": "P2_1/c", "primitive_cell_Å": ["5.1136 0.0000 -0.0068", "0.0000 5.1816 0.0000", "-0.8647 0.0000 5.2237"], "supercell_matrix": [[-1, 2, -1], [1, 2, 1], [2, -1, -1]], "nearest_image_Å": 12.4}, "run_times": ["a rough start in PBEsol or PBEsol+U, an HSE06 relaxation, and the couplings in HSE06 and then in the three other methods, in VASP (144 atoms): 7,881 s on 16 vCPUs (Intel Xeon)."]}